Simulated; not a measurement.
{"formula": "LaRu4Sb12", "space_group": "Im-3", "property": "Bader charges", "method": {"name": "r²SCAN, with Bader's analysis of the density", "program": "our DFT code", "known_error": "In our tests on over 100 crystals, our DFT code's and VASP's mean charges of an element differed by 0.01 e in the median, and by about 0.3 e at most, in perchlorates, where our DFT code's match a calculation with all the electrons."}, "notes": ["A Bader charge is not an oxidation state: in a salt it's usually smaller, and in an alloy it also counts how the atoms share the space.", "Our own script averages the atoms' charges, and gives any maximum of the density on a bond between two like atoms of a non-metal or metalloid to those atoms.", "Electrons between the atoms, as in an electride, count as an atom's unless the density has a maximum there.", "The values leave out spin–orbit coupling."], "values": {"mean_charges_e": {"La": 1.59, "Ru": -0.54, "Sb": 0.05}, "mean_basin_volumes_Å3": {"La": 23.7, "Ru": 19.4, "Sb": 25.5}}, "structure": {"cell": {"a": 9.337}, "sites": [["La", "2a", 0, 0, 0], ["Ru", "8c", 0.25, 0.25, 0.25], ["Sb", "24g", 0, 0.1582, 0.3413]], "relaxed_in": "r²SCAN", "starting_structure": "a calculated one from the Materials Project"}, "ground_state": {"method": "r²SCAN", "program": "our DFT code", "energy_above_hull_meV_per_atom": 0, "magnetic_order": "none"}, "notes_on_the_results": {"notes": ["The remaining notes are on the crystal's structure and ground state.", "The ground state's Fermi level lies about 0.7 eV below a gap of about 0.4 eV, with 1 hole between them for every 17 atoms."]}, "run_times": {"this_property": ["Our DFT code, r²SCAN single point with Bader charges (17 atoms, 6×6×6 k-mesh): 40 s on 4 vCPUs (AMD EPYC)."]}}